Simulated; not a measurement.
{"formula": "C14H8Br2O2", "space_group": "P2_12_12", "property": "orbital make-up of the electronic states", "method": {"name": "r²SCAN+rVV10, with Löwdin's projections of the states", "program": "our DFT code", "known_error": "In our tests on 61 crystals, our DFT code and VASP agreed within 0.05 eV on a centre and 1 point on a share nine times in ten, but another choice of orbitals often changes a share by 10 to 60% of itself, and typically moves a centre by 0.1 eV, or by 0.3 for an early metal's d and 0.7 for a metal's p."}, "notes": ["Our DFT code projects the states on free atoms' orbitals, made orthogonal by Löwdin's method, and our own script averages over energy, so counts and shares are approximate.", "A shell's centre is the mean energy of the middle 80% of its filled states, over all its element's atoms, and its marks are the means around their 10% and 90% points. Its count includes its share of the bonds, so a formally empty shell has one too.", "What a shell has below the lowest energy that is counted, as in the 2s bands of N, O and F, is left out, so its count can be short.", "Energies are from the valence-band top, and states are counted down to −12 eV. A shell may have gaps between its marks, so its centre is a mean and needn't be a level. Weight in a distant band can pull a mark far out, and the centre too.", "The shares of the highest filled and the lowest empty state are means over any states that are degenerate with them. Those within 0.3 eV can differ, since a flatter band nearby can outweigh that state.", "The rest of the states lies in shells that aren't named, such as most elements' outer s, or in no orbital, as between the atoms.", "These states are calculated without spin–orbit coupling, which would split Br 4p.", "The remaining notes are on the crystal's structure and ground state.", "In a crystal of molecules, the gap in r²SCAN+rVV10 was typically 35 to 45% narrower than by G₀W₀ in our tests."], "values": {"filled_shells": {"C 2p": {"electrons_per_atom": 2.7, "centre_eV": -4.95, "lower_mark_eV": -9.8, "upper_mark_eV": -1.0}, "H 1s": {"electrons_per_atom": 0.7, "centre_eV": -5.84, "lower_mark_eV": -10.0, "upper_mark_eV": -3.2}, "O 2p": {"electrons_per_atom": 4.6, "centre_eV": -3.68, "lower_mark_eV": -6.8, "upper_mark_eV": -0.2}, "Br 4p": {"electrons_per_atom": 5.0, "centre_eV": -2.43, "lower_mark_eV": -5.6, "upper_mark_eV": -0.8}}, "shares_within_0.3_eV_of_the_valence_band_top_percent": {"O 2p": 67, "C 2p": 26, "Br 4p": 1, "H 1s": 1, "the rest": 5}, "shares_within_0.3_eV_of_the_conduction_band_bottom_percent": {"C 2p": 66, "O 2p": 28, "Br 4p": 2, "the rest": 3}, "shares_of_the_highest_filled_state_percent": {"O 2p": 68, "C 2p": 25, "Br 4p": 1, "H 1s": 1, "the rest": 5}, "shares_of_the_lowest_empty_state_percent": {"C 2p": 68, "O 2p": 27, "Br 4p": 2, "the rest": 3}}, "structure": {"cell": {"a": 5.82, "b": 26.163, "c": 3.833}, "sites": [["C", "4c", 0.006, 0.12, 0.4877], ["C", "4c", 0.0504, 0.9728, 0.4033], ["C", "4c", 0.0713, 0.6033, 0.187], ["C", "4c", 0.087, 0.0701, 0.5357], ["C", "4c", 0.1349, 0.1615, 0.5971], ["C", "4c", 0.1536, 0.6523, 0.2451], ["C", "4c", 0.2028, 0.5622, 0.2964], ["H", "4c", 0.0905, 0.4033, 0.056], ["H", "4c", 0.0733, 0.2001, 0.5582], ["H", "4c", 0.1581, 0.8739, 0.3606], ["H", "4c", 0.1412, 0.5239, 0.2484], ["O", "4c", 0.2338, 0.9674, 0.2523], ["Br", "4c", 0.0303, 0.2917, 0.0995]], "relaxed_in": "r²SCAN+rVV10", "starting_structure": "a measured one from the Crystallography Open Database"}, "ground_state": {"method": "r²SCAN+rVV10", "program": "our DFT code", "energy_above_hull_meV_per_atom": 268, "magnetic_order": "none"}, "notes_on_the_results": {"notes": ["The remaining notes are on the crystal's structure and ground state.", "Its volume ends 7% smaller than in the measured structure from which it began. The calculation leaves out thermal and zero-point expansion."]}, "run_times": {"this_property": ["Our DFT code, r²SCAN+rVV10 single point with density of states (52 atoms, 105 k-points, 450-point k-mesh for the density of states): 3.2 min on 16 vCPUs (Intel Xeon)."]}}